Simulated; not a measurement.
{"formula": "La2O3", "space_group": "Ia-3", "property": "point defect", "of": {"defect": "Hf on La's site", "site": ["La", "8a", 0, 0, 0]}, "method": {"name": "HSE06 supercell at one k-point, with the atoms relaxed from where r²SCAN left them after a search in PBEsol, and corrected for its size", "program": "VASP 6.6.1, with our DFT code for the band gap and the permittivities, and pydefect 0.10.1 for the correction", "known_error": "Twenty donors' levels were 0.13 eV from measured ones on average, but the eight deeper than 0.1 eV were 0.3 off and the worst 1.2; those tests had no relaxation in the hybrid."}, "notes": ["The remaining notes are on the crystal's structure and ground state.", "The gap in r²SCAN is typically 20 to 30% too narrow, by our tests."], "caution": "Some of these results are doubtful; see the notes after them.", "values": {"host_band_gap_eV": 4.94, "stable_charges": [1, 0], "transition_levels": [{"charges": "+1/0", "above_valence_band_eV": null, "below_conduction_band_eV": null}]}, "structure": {"cell": {"a": 11.379}, "sites": [["La", "8a", 0, 0, 0], ["La", "24d", 0.2789, 0, 0.25], ["O", "48e", 0.102, 0.1393, 0.6285]], "relaxed_in": "r²SCAN", "starting_structure": "a calculated one from the Materials Project"}, "ground_state": {"method": "r²SCAN", "program": "our DFT code", "energy_above_hull_meV_per_atom": 0, "magnetic_order": "none"}, "notes_on_the_results": {"notes": ["Charges from +1 to −1 were calculated, in a supercell of 80 atoms whose images lie 11.4 Å apart. There, at one mean-value k-point, away from Γ, VASP relaxed 22 defect structures with PBEsol, and then, with r²SCAN, the best at each charge that the defect held. A relaxation stops, often at its first step in the second functional, once it is predicted to gain under 4 meV more in the first or 8 meV in the second, and that gain is counted. One that runs out of steps may have up to 50 meV left. The size correction (after Kumagai and Oba) uses a static permittivity of 17.3. Each of two sites of La had its own search through the charges. The numbers here are for the site La1, on which the defect costs least in PBEsol at a charge of +1.", "VASP then relaxed the perfect cell and three of the defect's structures in HSE06, on the same lattice. The perfect cell's atoms moved by up to 0.01 Å, which gained 0.00 eV, and the defect's structures were given the same moves beforehand. The valence-band top is the perfect cell's highest level, moved by r²SCAN's step from its k-point to the true top. The gap of 4.94 eV is HSE06's by our DFT code on r²SCAN's structure, plus the 0.02 eV by which relaxing widened it at the cell's k-point.", "A carrier that is widely spread in r²SCAN isn't shown to be localised in the hybrid. In so small a cell its exchange with itself and the size correction then make its level too deep, so that isn't settled.", "With r²SCAN, VASP also ran the states that are stable or nearly so in a larger supercell, of 160 atoms whose images lie 16.1 Å apart, but at a charge of −1, a carrier that was held in the first cell didn't stay localised there. So they all keep the first cell's energies, of which that state's is less sure than usual.", "As the Fermi level rises through the gap, the defect's charge goes from +1 to 0. (+1/0) isn't settled, and came out 4.43 eV above the valence-band top and 0.52 eV below the conduction-band bottom. No negative state was found to be stable in the gap.", "Counting from the valence-band top, the study from r²SCAN's energies, in HSE06's gap of 4.92 eV on r²SCAN's structure, has (+1/0) not settled.", "At a charge of +1, it has 6 O at 2.15 Å, where La had 6 O at 2.45 Å. At a charge of 0, with one unpaired electron and 80% of the atoms' spin on four La, it has 6 O at 2.10 to 2.16 Å, where La had 6 O at 2.45 Å.", "At a charge of −1 it can rearrange, but the best such structure that was found misses being stable by 0.76 eV where it comes nearest: it has 3 O at 2.04 Å, where La had 6 O at 2.45 Å (of which 3 O are now 2.73 Å away), and lies 0.5 Å off the site.", "The defect's own relaxation in HSE06 gained 0.01 eV at +1, 0.02 eV at 0 and 0.03 eV at −1. At a charge of 0 the hybrid started from a structure that may spread the electron too far in so polar a crystal, so its level may be deeper.", "The following capture's numbers are only for information, and aren't settled, since its level isn't. At a charge of 0 the defect can capture a hole from the valence-band top, which frees 4.43 eV. The atoms then move, by 3.0 amu^½ Å in mass-weighted distance, and give 0.92 eV to phonons, so the emission peaks at 3.51 eV. Of that relaxation, 0.25 eV is the correction for the cell's size, mostly for the ions' polarisation beyond it. The motion and its forces are only those within the cell. By the forces that set off that motion, the phonons' mean energy is 46 meV, and so the Huang–Rhys factor is 20. That makes the band 0.48 eV wide at half its height in the cold, and 0.57 eV at 300 K. The two states' parabolas cross 3.4 eV up, which is the classical barrier to capture without light. Any error in HSE06's gap passes into these energies.", "Where Hf has a partly filled d or f shell, its levels are less sure, since its starting structures and spins are r²SCAN's, and a hybrid too can misplace such a shell. Much of the conduction-band bottom lies on La, whose 4f levels r²SCAN misplaces, so the defect's levels are less sure than usual. At a charge of −1 the extra electrons spread widely from each of the search's usual starting structures that settled in PBEsol, whose conduction band lies too low. So three distorted starting structures were relaxed again at a k-point where that band lies 0.29 eV higher. The lowest structure that kept those electrons localised was relaxed in r²SCAN at the usual k-point, and kept them there too.", "The levels on the other site are only for information, and are from r²SCAN's energies, counted from HSE06's valence-band top. On La2 it costs 0.06 eV more in mid-gap, and has (+2/+1) at 0.55 eV; (+1/0) at 4.30 eV.", "Places off the site weren't searched at a charge of +1, and so small an ion may lie lower at one. Only the nearest neighbours are listed, so longer bonds may be left out. An element's sites are numbered in the order in which the structure lists them.", "HSE06 often makes so wide a gap too narrow, by a few tenths of an eV or, in the widest, by over 2 eV, so levels may lie further from one edge or both than is given, and one just inside the true gap may be missed.", "Another form of this crystal is 3 meV per atom lower, so this one may be unstable to a distortion that this supercell can't hold."]}, "run_times": {"this_property": ["Our DFT code, r²SCAN single point (40 atoms, 3×3×3 k-mesh): 14 s on 4 vCPUs (AMD EPYC).", "Our DFT code, HSE06 single point with band energies (40 atoms, 2×2×2 k-mesh, bands at 2 k-points): 3.7 min on 16 vCPUs (AMD EPYC).", "Our DFT code, r²SCAN single point with band energies (40 atoms, 3×3×3 k-mesh, bands at 4 k-points): 11 s on 16 vCPUs (AMD EPYC).", "Our DFT code, r²SCAN DFPT Γ-point phonons, permittivity and Born charges with their ground state (40 atoms, 3×3×3 k-mesh, further k-points of its own for the field's response): 2.3 min on 16 vCPUs (AMD EPYC).", "pydefect, finite-size charge corrections, 41 runs: 2 to 5 s each on 4 vCPUs, summing to 1.7 min.", "Its runs, timed or not, include those on the perfect crystal, and the semilocal search for the defect's structures."]}}